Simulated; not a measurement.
{"film": "amorphous Y₂Si₂O₇", "guest": "Pb", "charge": "+2", "method": "Plane-wave PAW DFT in our DFT code, at Γ, in fixed periodic cells with one added atom of the guest. Many starts were proposed by a learned potential, and r²SCAN found every structure here, with a cutoff of 330 eV, coarse grids and a held total spin. Energies are single points at those structures, with a free spin and the program's search for lower electronic states, in r²SCAN, r²SCAN+rVV10 and PBEsol at 570 eV, and in HSE06 and DD-PBE0 at 510 eV. (The cutoffs are smooth, and the program's warnings quote their upper ends, 10% higher.) Another method may prefer another site, spin or path than r²SCAN's. DD-PBE0 is PBE0 with 1/ε∞ of exact exchange, here 0.32. A full shell with a wide gap was tested for a magnetic state only in r²SCAN. There is no spin–orbit coupling, and no thermal or zero-point term. A cell's highest filled and lowest empty Kohn–Sham levels are given where they lie at the guest, shifted for its images, which can put them outside the gap.", "cells": "The film is modelled by 5 periodic cells, with no surface, which were chosen from 8 for a low energy and a wide gap. They were quenched from the melt, with springs to keep hot anions from pairing: 5 by the learned potential NEP89, under 1 GPa, at a median of about 9 K/ps. The learned potential PET-MAD-S 1.6 then annealed each briefly and kept whichever of 210 or more local disturbances lowered it, and r²SCAN+rVV10 relaxed it to zero stress. This record uses 2 of them.", "check_against_measurements": "This film and charge haven't been checked. In the method's main check, which it missed, singly charged ions' barriers in SiO₂ and As₂Se₃ were about a quarter too low. Six looser comparisons were from 56% too low to 31% too high, and four disputed or doubtful measurements were missed by factors of 2 to 9.", "known_errors": "Cells' barriers scatter by a median 21% of their mean. A missed chain leaves a barrier too high, and a missed site too low. Searched twice as hard from another seed, 11 barriers under 2.8 eV moved by a mean of 7% (37% at worst). Higher ones are usually too high: 11 moved by a mean of 12% (39% at worst), mostly downwards. The RPA, at r²SCAN's structures, differed from 113 full shells' barriers by a mean of 4%, and VASP's r²SCAN from 14 barriers by 1%. In cells four times as large, 9 barriers at charge +1 moved by a mean of 1.4%, and 3 other saddles weren't found again. Real films have rarer and deeper traps, and other defects, than a few small cells do.", "film_alone": {"atoms_in_a_cell": {"O": 70, "Si": 20, "Y": 20}, "density_g_per_cm3": 4.04, "r²SCAN_permittivity_at_Γ_as_a_median_of_three_cells": {"static": 10.99, "optical": 3.09}, "gap_at_Γ_eV": {"r²SCAN": 4.9, "r²SCAN+rVV10": 4.79, "PBEsol": 4.26, "HSE06": 6.02, "DD-PBE0": 7.46}}, "definitions": "A cell's barrier is the highest top on the lowest chain of hops found that takes the guest from its lowest site to a site at least 10 Å away, and counts from the lowest site. The search, in r²SCAN, pulled the guest from the low sites in many directions, ran elastic bands between some of them, converged the saddles that mattered, and relaxed to both sides of each. The other methods were run only at the first site and r²SCAN's one or two highest tops, so they can miss their own highest. It's that atom's own barrier, with no field and no other defect. The charge is the whole cell's, and the barrier has no correction for its images. The film's strain energy is that of its atoms as they stand, with the guest taken away, over the untouched film. Its lasting change compares the last site with the first, each emptied and relaxed. Two of the film's atoms count as bonded up to 0.33 Å over their covalent radii's sum, unless both are Si, Ge, B or P and they share two or more N, O or C neighbours. A bond is listed as broken or made only if their distance also changes by over 0.5 Å, and a metal's contacts with metals, Si or Ge aren't listed.", "this_charge's_mean_energy_over_the_stablest_at_mid-gap_eV": {"r²SCAN": 0.0, "HSE06": 0.0}, "mean_barrier_eV": {"r²SCAN": 4.01, "r²SCAN+rVV10": 3.98, "PBEsol": 3.63, "HSE06": 4.08, "DD-PBE0": 4.12}, "methods_spread_percent_of_r²SCAN's": 12, "methods_agree_on_the_cells'_order": true, "rates": {"about": "log₁₀ of the rate a second of such a move, from each method's mean barrier, with an assumed prefactor of 10¹³ a second, no field, and the film and the charge unchanged. An error of 0.2 eV is 1.5 powers of ten at 400 °C.", "100 °C": {"r²SCAN": -41.2, "r²SCAN+rVV10": -40.8, "PBEsol": -36.0, "HSE06": -42.1, "DD-PBE0": -42.6, "r²SCAN's_slowest_and_fastest_cells": [-41.6, -40.8]}, "400 °C": {"r²SCAN": -17.0, "r²SCAN+rVV10": -16.8, "PBEsol": -14.2, "HSE06": -17.5, "DD-PBE0": -17.8, "r²SCAN's_slowest_and_fastest_cells": [-17.3, -16.8]}}, "by_cell": {"cell 1": {"search": "17 paths that a learned potential proposed, 588 pulls (15 of them drawing together atoms of the film that had lost a bond) and 14 bands met 230 sites and 66 converged saddles, in 28,156 force calls, of which the last 7,210 gained little or nothing. It had gone on from a lower site that was found after it first ended.", "barrier_eV": {"r²SCAN": 3.99, "r²SCAN+rVV10": 3.96, "PBEsol": 3.47, "HSE06": 3.98, "DD-PBE0": 4.04}, "r²SCAN": {"lowest_site": {"film's_bonds_changed": {"broken": {"Y–O": 9, "Si–O": 1}, "made": {"Y–O": 5, "Si–O": 1}}, "neighbours_Å": "O 2.19, O 2.32, O 2.43, O 2.56, O 2.59", "guest's_Bader_charge_e": 1.33, "cell's_moment_μB": 0, "highest_filled_level": {"over_the_film's_valence_edge_eV": 0.21, "share_on_the_guest": 0.22}, "film's_strain_energy_eV": 2.36, "atoms_within_3.6_Å_of_the_guest_xyz": "O 2.11 0.45 -0.31; O 0.06 0.73 -2.20; O 1.32 -2.04 -0.01; O -0.41 -1.00 2.32; O 0.23 2.56 0.28; O -2.37 1.76 0.65; Si -1.35 2.86 0.03; Si 0.87 -2.94 -1.29; Y -1.14 -2.89 1.24; O 0.91 -1.96 -2.60; Y -2.23 0.46 2.51; Si -0.79 1.98 -2.77; Y 2.59 -0.38 -2.35; O -2.14 -1.30 -2.51; Y 2.42 2.61 -0.51"}, "highest_top": {"distance_from_the_lowest_site_Å": 3.3, "film's_bonds_changed_since_then": {"broken": {"Y–O": 9, "Si–O": 1}, "made": {"Y–O": 9, "Si–O": 2}}, "neighbours_Å": "O 2.15, O 2.31, O 2.41, O 2.52, O 2.62", "guest's_Bader_charge_e": 1.35, "cell's_moment_μB": 0, "highest_filled_level": {"over_the_film's_valence_edge_eV": 0.28, "share_on_the_guest": 0.24}, "film's_strain_energy_eV": 5.75, "atoms_within_3.6_Å_of_the_guest_xyz": "O 0.74 0.95 1.78; O 1.94 -1.25 0.07; O -2.27 -0.51 0.64; O -0.60 -2.36 0.62; O 0.08 0.89 -2.47; O -0.36 -1.80 -2.24; Si -0.79 -0.40 -2.89; O -2.13 2.15 0.58; Y -1.42 2.41 -1.55; Y 1.84 -0.67 2.55; Si -3.02 0.88 1.08; Si -2.09 -2.38 1.24; O -2.29 0.15 -2.54; O 1.83 2.85 -0.77; Si 3.31 -0.91 -0.75; Y 0.56 -3.41 -0.83"}, "hops": [{"top_eV": 1.89, "neighbours_at_the_top_Å": "O 2.23, O 2.30, O 2.40, O 2.47", "next_site_eV": 1.25, "neighbours_there_Å": "O 2.30, O 2.38, O 2.43, O 2.50", "guest_moves_Å": 0.2, "film's_largest_move_Å": 1.3, "lesser_sites_passed": 1}, {"top_eV": 3.77, "neighbours_at_the_top_Å": "O 2.28, O 2.34, O 2.40, O 2.45", "next_site_eV": 3.03, "neighbours_there_Å": "O 2.15, O 2.26, O 2.45, O 2.56, O 2.59", "guest_moves_Å": 3.2, "film's_largest_move_Å": 2.9}, {"top_eV": 3.99, "neighbours_at_the_top_Å": "O 2.15, O 2.31, O 2.41, O 2.52, O 2.62", "next_site_eV": 0.35, "neighbours_there_Å": "O 2.49, O 2.55, O 2.58, O 2.65", "guest_moves_Å": 4.4, "film's_largest_move_Å": 1.8, "lesser_sites_passed": 5}, {"top_eV": 3.02, "neighbours_at_the_top_Å": "O 2.32, O 2.38, O 2.39, O 2.45, Y 3.48", "next_site_eV": 0.38, "neighbours_there_Å": "O 2.21, O 2.28, O 2.35, O 2.61, Y 3.29", "guest_moves_Å": 5.6, "film's_largest_move_Å": 1.8, "lesser_sites_passed": 4}, {"top_eV": 1.13, "neighbours_at_the_top_Å": "O 2.25, O 2.38, O 2.50, O 2.66, O 2.72", "next_site_eV": 0.32, "neighbours_there_Å": "O 2.20, O 2.25, O 2.37, O 2.60, Y 3.49", "guest_moves_Å": 0.2, "film's_largest_move_Å": 1.8}, {"top_eV": 3.95, "neighbours_at_the_top_Å": "O 2.17, O 2.21, O 2.51, O 2.57, Si 2.68", "next_site_eV": 2.78, "neighbours_there_Å": "O 2.14, O 2.28, O 2.32, O 2.68, Y 3.22", "guest_moves_Å": 3.5, "film's_largest_move_Å": 1.9, "lesser_sites_passed": 3}], "film's_bonds_changed_at_the_end": {"broken": {"Y–O": 32, "Si–O": 3}, "made": {"Y–O": 33, "Si–O": 3}}, "lasting_change_in_the_film_eV": 1.24}}, "cell 2": {"search": "12 paths that a learned potential proposed, 920 pulls (34 of them drawing together atoms of the film that had lost a bond) and 15 bands met 354 sites and 89 converged saddles, in 39,581 force calls, of which the last 7,632 gained little or nothing. It had gone on from a lower site that was found after it first ended.", "barrier_eV": {"r²SCAN": 4.04, "r²SCAN+rVV10": 4.0, "PBEsol": 3.8, "HSE06": 4.17, "DD-PBE0": 4.19}, "r²SCAN": {"lowest_site": {"film's_bonds_changed": {"broken": {"Y–O": 26, "Si–O": 1}, "made": {"Y–O": 22, "Si–O": 2}}, "neighbours_Å": "O 2.34, O 2.39, O 2.55, O 2.64, O 2.65", "guest's_Bader_charge_e": 1.44, "cell's_moment_μB": 0, "lowest_empty_level": {"over_the_film's_valence_edge_eV": 4.07, "share_on_the_guest": 0.4}, "film's_strain_energy_eV": 0.4, "atoms_within_3.6_Å_of_the_guest_xyz": "O -0.46 1.77 1.45; O -1.50 1.35 -1.27; O 1.02 1.98 -1.26; O -1.05 -2.30 -0.75; O 1.84 -1.89 0.26; O 1.29 -1.05 -2.23; O 1.78 0.70 2.03; Si -0.46 2.57 -1.53; Si 0.98 2.14 2.12; Si 2.04 -2.18 -1.32; O -0.08 -1.87 2.83; O 3.33 0.20 -0.83; Y 0.17 -3.42 0.79"}, "highest_top": {"distance_from_the_lowest_site_Å": 1.6, "film's_bonds_changed_since_then": {"broken": {"Y–O": 20}, "made": {"Y–O": 21}}, "neighbours_Å": "O 2.33, O 2.33, O 2.47, O 2.52, O 2.71, Y 3.10", "guest's_Bader_charge_e": 1.38, "cell's_moment_μB": 0, "lowest_empty_level": {"over_the_film's_valence_edge_eV": 3.15, "share_on_the_guest": 0.25}, "film's_strain_energy_eV": 3.36, "atoms_within_3.6_Å_of_the_guest_xyz": "O 2.07 0.87 -0.62; O 0.31 -2.23 -0.60; O 0.51 1.50 1.89; O -0.04 -0.40 -2.49; O 1.77 -1.42 1.49; Si 0.64 -1.84 -2.11; O -1.88 2.05 0.97; O -1.01 2.19 -1.75; O -2.49 -1.37 -0.92; Y -2.83 1.00 -0.76; Y 2.57 0.72 1.65; O -1.58 -1.01 2.66; Si -0.56 2.75 1.67; O 2.23 -1.53 -2.22; Y -1.56 -3.13 0.27"}, "hops": [{"top_eV": 2.45, "neighbours_at_the_top_Å": "O 2.29, O 2.32, O 2.53, O 2.58, O 2.60", "next_site_eV": 1.03, "neighbours_there_Å": "O 2.33, O 2.34, O 2.62, O 2.64, O 2.68", "guest_moves_Å": 0.2, "film's_largest_move_Å": 2.6, "lesser_sites_passed": 2}, {"top_eV": 4.04, "neighbours_at_the_top_Å": "O 2.33, O 2.33, O 2.47, O 2.52, O 2.71, Y 3.10", "next_site_eV": 2.17, "neighbours_there_Å": "O 2.19, O 2.32, O 2.41, Y 3.06", "guest_moves_Å": 5.2, "film's_largest_move_Å": 3.1, "lesser_sites_passed": 6}, {"top_eV": 3.34, "top_is": "the highest point of a pull or a band, as no saddle converged", "neighbours_at_the_top_Å": "O 2.21, O 2.39, O 2.42, O 2.58", "next_site_eV": 1.56, "neighbours_there_Å": "O 2.37, O 2.39, O 2.46, O 2.51, O 2.69", "guest_moves_Å": 4.2, "film's_largest_move_Å": 1.5, "lesser_sites_passed": 3}, {"top_eV": 3.59, "top_is": "the highest point of a pull or a band, as no saddle converged", "neighbours_at_the_top_Å": "O 2.23, O 2.39, O 2.54, O 2.55, O 2.60, O 2.64, Y 3.32", "next_site_eV": 1.34, "neighbours_there_Å": "O 2.33, O 2.37, O 2.44, O 2.67", "guest_moves_Å": 3.5, "film's_largest_move_Å": 2.3, "lesser_sites_passed": 1}, {"top_eV": 2.78, "neighbours_at_the_top_Å": "O 2.46, O 2.46, O 2.57, O 2.60, O 2.70, O 2.71", "next_site_eV": 2.03, "neighbours_there_Å": "O 2.45, O 2.49, O 2.55, O 2.57", "guest_moves_Å": 0.5, "film's_largest_move_Å": 1.3, "lesser_sites_passed": 1}, {"top_eV": 3.22, "neighbours_at_the_top_Å": "O 2.34, O 2.37, O 2.52, O 2.56", "next_site_eV": 2.87, "neighbours_there_Å": "O 2.43, O 2.45, O 2.46, O 2.50, O 2.54, O 2.60, O 2.61", "guest_moves_Å": 2.7, "film's_largest_move_Å": 0.5}], "film's_bonds_changed_at_the_end": {"broken": {"Y–O": 23, "Si–O": 1}, "made": {"Si–O": 1, "Y–O": 26}}, "lasting_change_in_the_film_eV": 2.11}}}, "doubts": ["Some of these results are doubtful; see the notes after them."], "notes_on_the_results": {"doubts": ["In cell 1 the guest leaves the film damaged, so a lower way probably exists, which may be a collective one.", "In the single step over the highest top in cell 1, one of the film's atoms moves 1.0 Å, and the guest only 0.2 Å. That may be what frees the guest, or a lower chain may avoid it.", "In cell 2 the guest leaves the film damaged, so a lower way probably exists, which may be a collective one."]}, "run_times": ["further relaxations at one charge, in r²SCAN at the searches' cutoff, in our DFT code, 2 runs (111 atoms): 56 to 58 s each on one H100.", "a stretch of the search for hops, in r²SCAN at the searches' cutoff, in our DFT code, 8 runs (111 atoms): 295 to 2,017 s each on one H100.", "searches for saddles and their ends with a learned potential, and not DFT, 8 runs (111 atoms): 286 to 728 s each on one shared H100.", "saddles from proposed paths, in r²SCAN at the searches' cutoff, in our DFT code, 4 runs (111 atoms): 79 to 152 s each on one H100.", "relaxations of the film with the guest taken out, in r²SCAN at the searches' cutoff, in our DFT code, 4 runs (110 atoms): 132 to 404 s each on 4 vCPUs (AMD EPYC 9755).", "single points in r²SCAN, with the search for lower states, in our DFT code, 10 runs (110 to 111 atoms): 91 to 603 s each on 8 vCPUs (AMD EPYC 9755).", "single points in r²SCAN, then r²SCAN+rVV10, then PBEsol, with the search for lower states, in our DFT code, 5 runs (111 atoms): 147 to 223 s each on 8 vCPUs (AMD EPYC 9755).", "single points in HSE06, then DD-PBE0, with the search for lower states, in our DFT code, 5 runs (111 atoms): 16 to 23 s each on one H100."]}